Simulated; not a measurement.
{"formula": "C13H20N2O", "space_group": "P-1", "property": "effective masses", "method": {"name": "r²SCAN+rVV10 without spin–orbit coupling or phonons, as the bare bands' conductivity masses, averaged over each edge's carriers at 300 K", "program": "The DFT code and BoltzTraP2 26.3.1"}, "notes": ["A carrier's mass is the harmonic mean over directions.", "The distance to the next band is the least at one k-point, among the states within 0.1 eV of the edge.", "A density-of-states mass gives the effective density of states at 300 K, and can lie under the conductivity mass where a band isn't parabolic.", "Values are capped at 50 mₑ. A heavier mass is only rough, and the interpolation's noise can make it far too light.", "Coordinates of k are in the reciprocal axes of the conventional cell.", "The remaining notes are on the crystal's structure and ground state.", "In a crystal of molecules, the gap in r²SCAN+rVV10 was typically 35 to 45% narrower than by G₀W₀ in our tests."], "values": {"electron_mass_mₑ": 10, "electron_masses_by_direction_mₑ": {"at 16° from c": 6.7, "at 13° from b": 11, "at 11° from the normal to the bc plane": 22}, "electron_density_of_states_mass_mₑ": 12, "effective_density_of_conduction_states_at_300_K_per_cm3": 1e+21, "conduction_bottom_at": "zone-boundary point k = (0.5, 0.5, 0)", "distance_to_the_next_conduction_band_eV": 0.01, "hole_mass_mₑ": 7.4, "hole_masses_by_direction_mₑ": {"at 16° from [110]": 3.8, "at 7° from [1−10]": 7.0, "normal to the ab plane": "over 50"}, "hole_density_of_states_mass_mₑ": 6.2, "effective_density_of_valence_states_at_300_K_per_cm3": 3.9e+20, "valence_top_at": "zone-boundary point k = (0.5, 0.5, 0.5)", "distance_to_the_next_valence_band_eV": 0.04}, "structure": {"cell": {"a": 6.942, "b": 8.027, "c": 10.861, "alpha": 89.12, "beta": 87.48, "gamma": 67.04}, "sites": [["C", "2i", 0.096, 0.2055, 0.2237], ["C", "2i", 0.1454, 0.7056, 0.7964], ["C", "2i", 0.1772, 0.6053, 0.9201], ["C", "2i", 0.1994, 0.2007, 0.4363], ["C", "2i", 0.2024, 0.3397, 0.2365], ["C", "2i", 0.1994, 0.3736, 0.3754], ["C", "2i", 0.2043, 0.8081, 0.2443], ["C", "2i", 0.2061, 0.9217, 0.3525], ["C", "2i", 0.2297, 0.8514, 0.8047], ["C", "2i", 0.2637, 0.5712, 0.6937], ["C", "2i", 0.2653, 0.9331, 0.9078], ["C", "2i", 0.3328, 0.0709, 0.8671], ["C", "2i", 0.3373, 0.0689, 0.7401], ["H", "2i", 0.0769, 0.8745, 0.183], ["H", "2i", 0.0598, 0.4899, 0.4044], ["H", "2i", 0.081, 0.6926, 0.9946], ["H", "2i", 0.0857, 0.2262, 0.514], ["H", "2i", 0.1252, 0.4639, 0.1849], ["H", "2i", 0.137, 0.4872, 0.9151], ["H", "2i", 0.1672, 0.1151, 0.1456], ["H", "2i", 0.1956, 0.6838, 0.2798], ["H", "2i", 0.2147, 0.4575, 0.6941], ["H", "2i", 0.2409, 0.6332, 0.6024], ["H", "2i", 0.2436, 0.8974, 1.0019], ["H", "2i", 0.2648, 0.9062, 0.6132], ["H", "2i", 0.3412, 0.5585, 0.9439], ["H", "2i", 0.3529, 0.7728, 0.1916], ["H", "2i", 0.3347, 0.3999, 0.4019], ["H", "2i", 0.3535, 0.1162, 0.4694], ["H", "2i", 0.3634, 0.2763, 0.1995], ["H", "2i", 0.3757, 0.1585, 0.9245], ["H", "2i", 0.3833, 0.1483, 0.6731], ["H", "2i", 0.4312, 0.5168, 0.7094], ["O", "2i", 0.2689, 0.8473, 0.4526], ["N", "2i", 0.15, 0.1012, 0.3386], ["N", "2i", 0.2755, 0.9356, 0.7035]], "relaxed_in": "r²SCAN+rVV10", "starting_structure": "a measured one from the Crystallography Open Database"}, "ground_state": {"method": "r²SCAN+rVV10", "program": "dft", "energy_above_hull_meV_per_atom": 108, "magnetic_order": "none"}, "notes_on_the_results": {"notes": ["The valence band comes within 0.02 eV of its top at the zone-boundary point k = (0.5, 0.5, 0) too.", "Holes, whose edge lies at the zone-boundary point k = (0.5, 0.5, 0.5): 3.84 mₑ at 16° from [110], 7.02 at 7° from [1−10] and 230 normal to the ab plane, with a harmonic mean of 7.37. Their band comes within 0.02 eV of that edge at the zone-boundary point k = (0.5, 0.5, 0), where the gap counts as direct. Their density-of-states mass, with all bands and valleys, is 6.24 mₑ. At the edge's own wavevector, the next band lies 0.09 eV lower. Among the states within 0.1 eV of the edge, that vertical distance falls to about 0.04 eV.", "The remaining notes are on the crystal's structure and ground state.", "Its volume ends 6% smaller than in the measured structure from which it began. The calculation leaves out thermal and zero-point expansion."], "on_the_method": {"known_error": "We have no test on crystals of molecules or on bands as narrow as its electrons' and holes', whose masses depend strongly on the functional, and whose real carriers often hop as small polarons."}}, "run_times": {"this_property": ["r²SCAN+rVV10 single point with band energies, 6 runs (72 atoms, 18 k-points): from 15 s (bands at 1 k-point) to 64 s (bands at 111 k-points) on 16 vCPUs, summing to 3.8 min.", "BoltzTraP2, band interpolation and Boltzmann transport (72 atoms, 4 bands, 420 irreducible k-points): 6 s on 4 vCPUs (AMD EPYC).", "Together these used 60 vCPU-minutes."]}}